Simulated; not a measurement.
{"formula": "ScPtGaGe", "space_group": "Cmc2_1", "property": "plasma frequency and Fermi velocity", "method": {"name": "r²SCAN", "program": "The DFT code and BoltzTraP2 26.3.1", "known_error": "In our tests on 28 metals, its plasma frequencies missed the measured ones by 13% in the median and were mostly too high, most of all in the magnets Fe and FeSn, at 1.7 and 2.6 times the measured."}, "notes": ["BoltzTraP2 interpolated the bands from 261 irreducible k-points. The sums over the Fermi surface are at 300 K, without spin–orbit coupling. The plasma frequency is Drude's, unscreened. All electrons are taken to have one mean free path λ, which isn't calculated. Correlations that make electrons heavier are left out."], "structure": {"cell": {"a": 4.222, "b": 9.851, "c": 6.506}, "sites": [["Sc", "4a", 0, 0.0832, 0], ["Pt", "4a", 0, 0.2025, 0.4995], ["Ga", "4a", 0, 0.3746, 0.2037], ["Ge", "4a", 0, 0.3739, 0.7945]], "relaxed_in": "r²SCAN", "starting_structure": "a calculated one from the Open Quantum Materials Database"}, "values": {"plasma_frequency_eV": 3.76, "rms_fermi_velocity_1e5_m_per_s": 4.74, "resistivity_times_mean_free_path_1e-16_ohm_m2": 20.3, "lowest_plasma_frequency_eV": 3.39, "highest_plasma_frequency_eV": 4.16, "resistivity_times_mean_free_path_along_best_axis_1e-16_ohm_m2": 16.1, "resistivity_times_mean_free_path_along_worst_axis_1e-16_ohm_m2": 24.0}, "ground_state": {"method": "r²SCAN", "program": "dft", "energy_above_hull_meV_per_atom": 67, "magnetic_order": "none"}, "notes_on_the_results": {"notes": ["The plasma frequency is 4.16 eV along b, 3.70 along a and 3.39 along c, with a root mean square of 3.76. On their own k-mesh, these sums have 0.41 states per eV and atom at the Fermi level.", "The resistivity times λ is 16.1 × 10⁻¹⁶ Ω m² along b, 22.6 along c and 24.0 along a, with a harmonic mean of 20.3."]}, "run_times": {"this_property": ["r²SCAN single point with band energies (8 atoms, 320 k-points, bands at 108 k-points): 30 s on 4 vCPUs (Intel Xeon).", "r²SCAN single point with band energies, 2 runs (8 atoms, 320 k-points): 22 s (bands at 261 k-points) and 28 s (bands at 320 k-points) on 16 vCPUs (Intel Xeon).", "BoltzTraP2, band interpolation and Boltzmann transport, 2 runs (8 atoms, 5 bands): 6 s (108 irreducible k-points) and 7 s (261 irreducible k-points) on 4 vCPUs (AMD EPYC).", "Together these used 16 vCPU-minutes."]}}